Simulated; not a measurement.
{"formula": "Sr2MgWN4", "space_group": "Pmmn", "property": "Seebeck coefficient against doping and temperature", "of": {"carriers": "electrons"}, "method": {"name": "Boltzmann equation at a constant relaxation time, on HSE06's bands with spin–orbit coupling, as our own script fitted them to its levels and r²SCAN's", "program": "The DFT code and BoltzTraP2 26.3.1", "known_error": "In our only tests with gaps over 1 eV in r²SCAN, on three oxides and TiCoSb, whose gaps reach 2.2 eV, it fell short of all 14 measured coefficients, typically by a third."}, "notes": ["BoltzTraP2 interpolated the bands from 199 k-points that symmetry leaves distinct, and misses further points near the edges by about 2 meV.", "Each mass is that of one parabolic band with as many electrons and the same conductivity or Seebeck coefficient.", "The values without an axis are for grains of all orientations side by side.", "While one sign of carrier conducts, the coefficient depends on how the relaxation time changes with energy, and not on its length. The second set of values has scattering in proportion to the density of states, which in doped crystals missed measurements by more, nearly always falling short, and sometimes had the wrong sign.", "The highest power factor is sought among the dopings of 10¹⁷ to 10²¹ per cm³ that give the coefficient the carriers' own sign, and leave the Fermi level within 0.5 eV of the gap.", "Doping only moves the Fermi level in the static crystal's bands, which is crude at 10²¹ per cm³. Phonon drag and polarons are left out, and whether the crystal can be so doped or so heated isn't calculated.", "The remaining notes are on the crystal's structure and ground state.", "The gap in r²SCAN is typically 20 to 30% too narrow, by our tests."], "values": {"net_doping_per_cm3": [1e+18, 1e+19, 1e+20, 1e+21], "seebeck_coefficient_microvolt_per_K": {"300 K": [-546, -348, -158, -35], "600 K": [-621, -423, -228, -67], "900 K": [-666, -468, -271, -94]}, "seebeck_coefficient_with_scattering_by_density_of_states_microvolt_per_K": {"300 K": [-520, -323, -136, -21], "600 K": [-592, -394, -200, -46], "900 K": [-634, -436, -240, -68]}, "seebeck_coefficient_by_axis_microvolt_per_K": {"a": {"300 K": [-540, -342, -152, -33], "600 K": [-614, -416, -221, -65], "900 K": [-659, -461, -265, -91]}, "b": {"300 K": [-548, -350, -160, -41], "600 K": [-626, -428, -233, -73], "900 K": [-672, -474, -277, -99]}, "c": {"300 K": [-574, -375, -179, -32], "600 K": [-642, -444, -245, -64], "900 K": [-679, -480, -282, -95]}}, "conductivity_over_relaxation_time_1e18_per_ohm_m_s": {"300 K": [0.026, 0.26, 2.6, 25], "600 K": [0.026, 0.26, 2.6, 25], "900 K": [0.026, 0.26, 2.6, 24]}, "conductivity_over_relaxation_time_by_axis_1e18_per_ohm_m_s": {"a": {"300 K": [0.047, 0.47, 4.6, 40], "600 K": [0.045, 0.45, 4.4, 39], "900 K": [0.043, 0.43, 4.2, 38]}, "b": {"300 K": [0.021, 0.21, 2.2, 23], "600 K": [0.022, 0.22, 2.2, 23], "900 K": [0.022, 0.22, 2.2, 22]}, "c": {"300 K": [0.0089, 0.091, 1.0, 13], "600 K": [0.011, 0.11, 1.2, 12], "900 K": [0.012, 0.12, 1.2, 12]}}, "fermi_level_above_the_conduction_band_bottom_eV": {"300 K": [-0.1, -0.04, 0.03, 0.26], "600 K": [-0.26, -0.14, 0.0, 0.25], "900 K": [-0.42, -0.25, -0.05, 0.24]}, "conductivity_mass_in_electron_masses": {"300 K": [1.1, 1.1, 1.1, 1.1], "600 K": [1.1, 1.1, 1.1, 1.1], "900 K": [1.1, 1.1, 1.1, 1.2]}, "seebeck_mass_in_electron_masses": {"300 K": [1.5, 1.5, 1.4, 1.2], "600 K": [1.3, 1.3, 1.3, 1.1], "900 K": [1.3, 1.3, 1.2, 1.1]}, "highest_power_factor_over_relaxation_time_1e10_W_per_m_K2_s": {"300 K": 6.5, "600 K": 16, "900 K": 25}, "doping_at_that_power_factor_per_cm3": {"300 K": 1e+20, "600 K": 3e+20, "900 K": 4e+20}, "seebeck_coefficient_at_that_power_factor_microvolt_per_K": {"300 K": -152, "600 K": -149, "900 K": -156}, "gap_of_these_bands_eV": 2.69}, "structure": {"origin_choice": 2, "cell": {"a": 5.935, "b": 7.112, "c": 6.16}, "sites": [["Sr", "4e", 0.25, 0.0019, 0.238], ["Mg", "2a", 0.25, 0.25, 0.7872], ["W", "2b", 0.25, 0.75, 0.7982], ["N", "4e", 0.25, 0.5219, 0.6443], ["N", "4f", 0.5047, 0.25, 0.0143]], "relaxed_in": "r²SCAN", "starting_structure": "a calculated one from the Alexandria database"}, "ground_state": {"method": "r²SCAN", "program": "dft", "energy_above_hull_meV_per_atom": 40, "magnetic_order": "none"}, "notes_on_the_results": {"notes": ["The bands are r²SCAN's, corrected by a fit to HSE06's own levels at 38 k-points. Near the edges the fit misses a point that is left out of it by about 7 meV, on average.", "The bands have a gap of 2.69 eV, against a gap of 2.08 eV in r²SCAN with spin–orbit coupling.", "Within 0.3 eV of their bottom, the conduction bands have minima at Γ (one valley).", "The remaining notes are on the crystal's structure and ground state.", "The crystal's relaxation began in space group Pmn2_1 with 16 atoms in the primitive cell, and ended within 0.03 Å of the higher symmetry of space group Pmmn."]}, "run_times": {"this_property": ["r²SCAN+SOC single point with band energies, 7 runs (16 atoms, 36 k-points): from 19 s (bands at 23 k-points) to 80 s (bands at 70 k-points) on 16 vCPUs (Intel Xeon), summing to 5.4 min.", "Gaussian-process model of a hybrid's correction to the bands, 3 runs: 1 to 2 s each on 4 vCPUs (AMD EPYC), summing to 5 s.", "HSE06+SOC single point with band energies, 3 runs (16 atoms, 3×3×3 k-mesh, light settings): from 3.8 min to 6.0 min (both of those: bands at 9 k-points) on 16 vCPUs (Intel Xeon), summing to 14 min.", "BoltzTraP2, band interpolation and Boltzmann transport (16 atoms, 10 bands, 199 irreducible k-points): 4 s on 4 vCPUs (AMD EPYC).", "BoltzTraP2, band interpolation and search for valleys (16 atoms, 10 bands, 199 irreducible k-points): 2 s on 4 vCPUs (AMD EPYC).", "Together these used 5.1 vCPU-hours."]}}